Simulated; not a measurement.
{"formula": "Fe10OF19", "space_group": "Amm2", "property": "magnetic ground state among collinear orders", "method": {"name": "r²SCAN+U (U = 2.5 eV on Fe)", "program": "dft", "known_error": "On oxides and halides with a U in our tests, it told rightly whether a magnet has a net moment or is an antiferromagnet in 158 of 184, missed measured ordered moments by 0.3 μB on average, and gave an order to 10 of 11 that really have none. Its competing phases and elements may have used any of our builds. Put on one zero, their energies agreed within 0.13 meV per atom in nine of ten, but about one magnetic run in fifty ended in another state."}, "notes": ["The moments are spins alone, and a site's is that within a sphere whose radius is about 0.4 of its atom's shortest bond.", "A label such as Fe1 counts that element's sites, in the structure's order.", "In our tests on five chlorides and bromides, the gap in r²SCAN with a U was up to 1.5 eV too narrow. We have tested no fluoride, whose gap may be several eV too narrow."], "caution": "Some of these results are doubtful; see the notes after them.", "values": {"magnetic_order": "ferrimagnetic", "kind_of_order_is_decided_in_this_method": true, "net_moment_μB_per_formula_unit": 1.0, "magnetisation_T": 0.032, "site_moments_μB": {"Fe1": -3.39, "Fe2": 3.97, "Fe3": -3.43, "Fe4": -3.44, "Fe5": 3.43, "Fe6": 3.45, "O": 0.28, "F1": 0.05}, "list_of_orders": [{"order": "the ground state's order (spins opposed in none of the Fe1–Fe1 pairs at 3.26 Å, all of the Fe1–Fe2 pairs at 3.48 Å, all of the Fe3–Fe5 pairs at 3.71 Å, all of the Fe4–Fe5 pairs at 3.73 Å, all of the Fe4–Fe6 pairs at 3.73 Å and all of the Fe1–Fe2 pairs at 3.95 Å)", "energy_meV_per_magnetic_atom": -34}, {"order": "spins opposed in none of the Fe1–Fe1 pairs at 3.26 Å, all of the Fe1–Fe2 pairs at 3.48 Å, all of the Fe3–Fe5 pairs at 3.71 Å, all of the Fe4–Fe5 pairs at 3.73 Å, none of the Fe4–Fe6 pairs at 3.73 Å and all of the Fe1–Fe2 pairs at 3.95 Å", "energy_meV_per_magnetic_atom": -32}, {"order": "spins opposed in none of the Fe1–Fe1 pairs at 3.26 Å, all of the Fe1–Fe2 pairs at 3.48 Å, all of the Fe3–Fe5 pairs at 3.71 Å, none of the Fe4–Fe5 pairs at 3.73 Å, all of the Fe4–Fe6 pairs at 3.73 Å and all of the Fe1–Fe2 pairs at 3.95 Å", "energy_meV_per_magnetic_atom": -30}, {"order": "spins opposed in all of the Fe1–Fe1 pairs at 3.26 Å, half of the Fe1–Fe2 pairs at 3.48 Å, half of the Fe3–Fe5 pairs at 3.71 Å, half of the Fe4–Fe5 pairs at 3.73 Å, half of the Fe4–Fe6 pairs at 3.73 Å and half of the Fe1–Fe2 pairs at 3.95 Å", "energy_meV_per_magnetic_atom": -25}, {"order": "parallel spins", "energy_meV_per_magnetic_atom": 0}]}, "structure": {"cell": {"a": 3.255, "b": 33.456, "c": 6.652}, "sites": [["Fe", "2a", 0, 0, 0], ["Fe", "2b", 0.5, 0, 0.4568], ["Fe", "4d", 0, 0.0994, 0.494], ["Fe", "4d", 0, 0.2, 0.9953], ["Fe", "4e", 0.5, 0.0999, 0.9928], ["Fe", "4e", 0.5, 0.1997, 0.4949], ["O", "2a", 0, 0, 0.2974], ["F", "2a", 0, 0, 0.6838], ["F", "4d", 0, 0.099, 0.1956], ["F", "4d", 0, 0.1013, 0.7918], ["F", "4d", 0, 0.2001, 0.2946], ["F", "4d", 0, 0.1995, 0.696], ["F", "4e", 0.5, 0.0406, 0.9813], ["F", "4e", 0.5, 0.0585, 0.5014], ["F", "4e", 0.5, 0.1397, 0.4908], ["F", "4e", 0.5, 0.1597, 0.998], ["F", "4e", 0.5, 0.2405, 0.9952]], "relaxed_in": "r²SCAN+U (U = 2.5 eV on Fe)", "starting_structure": "a calculated one from the Materials Project"}, "ground_state": {"method": "r²SCAN+U", "program": "dft", "energy_above_hull_meV_per_atom": 11}, "notes_on_the_results": {"notes": ["By their coarse meshes of k-points, the list's energies can be several meV off.", "Spins are parallel out to 3.25 Å, and opposed in all of the Fe1–Fe2 pairs at 3.45 Å and in all of the Fe3–Fe5 pairs at 3.70 Å.", "This is the lowest state found from 72 collinear starts. The list's distances and energies, per Fe, are from rougher runs with fewer k-points, on the structure relaxed from parallel spins. With the two compared states relaxed and with the full k-points, this state lies 35 meV per Fe below parallel spins. The list leaves out further states, from −30 up.", "The electrons with a U may settle in several states, and this is the lowest that a search found in this cell."]}}